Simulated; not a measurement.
{"formula": "Li3V5O10", "space_group": "P-1", "property": "orbital make-up of the electronic states", "method": {"name": "r²SCAN+U (U = 1 eV on V), with Löwdin's projections of the states", "program": "our DFT code", "known_error": "In our tests on eleven compounds of Cr to Ni, VASP's U, which acts on other orbitals than our DFT code's, gave the d states 1 to 9 points more of the valence edge, in one made the lowest empty state another band's, and moved the d states' centre up by up to 0.4 eV and the anion's p down by up to 0.6 in the five where those were compared, while another choice of orbitals often changes a share by 10 to 60% of itself."}, "notes": ["Our DFT code projects the states on free atoms' orbitals, made orthogonal by Löwdin's method, and our own script averages over energy, so counts and shares are approximate.", "A shell's centre is the mean energy of the middle 80% of its filled states, over all its element's atoms, and its marks are the means around their 10% and 90% points. Its count includes its share of the bonds, so a formally empty shell has one too.", "What a shell has below the lowest energy that is counted, as in the 2s bands of N, O and F, is left out, so its count can be short.", "Energies are from the valence-band top, and states are counted down to −12 eV. A shell may have gaps between its marks, so its centre is a mean and needn't be a level. Weight in a distant band can pull a mark far out, and the centre too.", "The U lowers the filled states of the shell that it acts on and raises the empty ones, so these figures depend on its size.", "The shares of the highest filled and the lowest empty state are means over any states that are degenerate with them. Those within 0.3 eV can differ, since a flatter band nearby can outweigh that state.", "The rest of the states lies in shells that aren't named, such as most elements' outer s, or in no orbital, as between the atoms. Most metals' empty p shells aren't projected on, so their neighbours' counts and shares take in part of that weight.", "The remaining notes are on the crystal's structure and ground state.", "In our tests on oxides, the gap in r²SCAN with a U missed measured ones by 0.5 eV on average, and was about as often too wide as too narrow.", "r²SCAN+U can choose the wrong magnetic order, or give one to a crystal that really has none."], "caution": "The crystal's structure or ground state is in some doubt; see the notes after the results.", "values": {"filled_shells": {"V 3d": {"electrons_per_atom": 3.1, "centre_eV": -3.1, "lower_mark_eV": -6.1, "upper_mark_eV": -0.2}, "O 2p": {"electrons_per_atom": 5.0, "centre_eV": -4.37, "lower_mark_eV": -6.1, "upper_mark_eV": -2.6}}, "shares_within_0.3_eV_of_the_valence_band_top_percent": {"V 3d": 77, "O 2p": 21, "the rest": 2}, "shares_within_0.3_eV_of_the_conduction_band_bottom_percent": {"V 3d": 80, "O 2p": 18, "the rest": 2}, "shares_of_the_highest_filled_state_percent": {"V 3d": 73, "O 2p": 25, "the rest": 2}, "shares_of_the_lowest_empty_state_percent": {"V 3d": 79, "O 2p": 18, "the rest": 3}}, "structure": {"cell": {"a": 5.047, "b": 5.075, "c": 7.776, "alpha": 74.41, "beta": 73.25, "gamma": 76.88}, "sites": [["Li", "1a", 0, 0, 0], ["Li", "2i", 0.4746, 0.6912, 0.1135], ["V", "1h", 0.5, 0.5, 0.5], ["V", "2i", 0.0219, 0.3796, 0.1865], ["V", "2i", 0.0427, 0.194, 0.5964], ["O", "2i", 0.1884, 0.0419, 0.172], ["O", "2i", 0.2115, 0.6073, 0.9809], ["O", "2i", 0.2188, 0.8251, 0.5555], ["O", "2i", 0.2259, 0.4584, 0.3559], ["O", "2i", 0.2598, 0.3003, 0.7291]], "relaxed_in": "r²SCAN+U (U = 1 eV on V)", "starting_structure": "a calculated one from the Materials Project"}, "ground_state": {"method": "r²SCAN+U", "program": "our DFT code", "energy_above_hull_meV_per_atom": 57, "magnetic_order": "antiferromagnetic"}, "notes_on_the_results": {"notes": ["The remaining notes are on the crystal's structure and ground state.", "The electrons with a U may settle in several states, and this is the lowest that a search found in this cell."]}, "run_times": {"this_property": ["Our DFT code, r²SCAN+U single point with density of states (36 atoms, 80 k-points, 560-point k-mesh for the density of states, spin-polarised): 6.7 min on 16 vCPUs (Intel Xeon)."]}}